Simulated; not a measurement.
{"formula": "YAuGe", "space_group": "P6_3mc", "property": "sound speeds, the Debye temperature, and rough estimates of the thermal conductivity", "method": {"name": "Christoffel's equation for sound, starting from the crystal as relaxed in optB86b-vdW", "program": "VASP 6.6.1", "run_in": "optB86b-vdW", "by_quantity": ["Debye temperature, longitudinal speed of sound, transverse speed of sound: optB86b-vdW, from the elastic constants"], "in_general": "The elastic constants, from strained cells in the ground state's own method, give the speeds and the Debye temperature. Cahill's model gives the conductivity of a glass, and Slack's formula a rough one for the crystal, with no scattering calculated and the anharmonicity guessed from Poisson's ratio. In our test on 51 measured crystals, with r²SCAN's elastic constants, Slack's was typically off by a factor of 2.6, either way. The ground state's own program gives the stresses. Our own scripts fit the elastic constants to them, and apply the published formulas.", "as_run": ["These runs relaxed the crystal again, and strained it, with the PAW file Y_sv."]}, "values": {"longitudinal_sound_speed_of_a_polycrystal_in_km/s": 4.15, "shear_sound_speed_of_a_polycrystal_in_km/s": 2.27, "Debye_mean_of_the_sound_speeds_in_km/s": 2.53, "highest_sound_speed_in_any_direction_in_km/s": 4.34, "lowest_sound_speed_in_any_direction_in_km/s": 2.12, "acoustic_impedance_of_a_polycrystal_in_MRayl": 39.9, "Debye_temperature_from_the_elastic_constants_in_K": 274, "least_lattice_thermal_conductivity_at_300_K_by_Cahill's_model_in_W/(m_K)": 0.61, "lattice_thermal_conductivity_at_300_K_by_Slack's_formula_in_W/(m_K)": null}, "structure": {"cell": {"a": 4.441, "c": 7.27}, "sites": [["Y", "2a", 0, 0, 0], ["Au", "2b", "1/3", "2/3", 0.2132], ["Ge", "2b", "1/3", "2/3", 0.7915]], "relaxed_in": "optB86b-vdW", "starting_structure": "a measured one from the Crystallography Open Database"}, "notes_on_the_results": {"notes": ["Sound, from the elastic constants by VASP's optB86b-vdW: in a polycrystal 4.15 km/s lengthwise and 2.27 in shear, from a bulk modulus of 99.6 GPa, a shear modulus of 49.5 GPa and a density of 9.60 g/cm³. Its acoustic impedance is 39.9 MRayl.", "The three waves' speeds in km/s are 4.34, 2.48 and 2.12 along a; 3.63, 2.48 and 2.48 along c. Over all directions they range from 2.12 to 4.34.", "Debye temperature: 274 K, from a mean speed of 2.53 km/s, which is over the single crystal's directions and weights the slowest waves most.", "Cahill's model gives 0.61 W/(m K) at 300 K for the conductivity that its lattice would have as a glass, which is roughly the least that it could have.", "In optB86b-vdW it is a metal, whose electrons carry and scatter heat, so Slack's estimate is left out.", "These runs relaxed the crystal again, and strained it, with the PAW file Y_sv. The structure given here is from a relaxation with Y_sv_GW, and its volume is 0.1% larger than theirs."]}, "run_times": {"this_calculation": ["VASP, optB86b-vdW single point for the elastic constants, 4 runs (6 atoms): from 30 s (48 k-points, spin-polarised, light settings) to 61 s (245 k-points, spin-polarised, light settings) on 16 vCPUs, summing to 3.1 min.", "VASP, optB86b-vdW relaxation for the elastic constants (6 atoms, 196 k-points, 4 steps): 2.9 min on 16 vCPUs (AMD EPYC).", "The learned potential PET-OMat, finite-difference Hessian to precondition DFT's relaxation for the elastic constants, 4 runs (6 atoms): 12 to 14 s each on 4 vCPUs (Intel Xeon), summing to 51 s.", "VASP, optB86b-vdW relaxation in a fixed cell for the elastic constants, 4 runs (6 atoms, 2,250 k-points): from 5.3 min to 35 min (both of those: 3 steps) on 16 vCPUs (AMD EPYC), summing to 72 min.", "Together these used 21 vCPU-hours."]}}